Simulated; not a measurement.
{"property": "XPS core-level shifts at a defect", "host": "monoclinic ZrO₂", "formula": "ZrO2", "space_group": "P2_1/c", "defect": "Sr on a site of Zr next to Ta on a site of Zr", "symbol": "Sr_Zr–Ta_Zr(-1)", "charge": -1, "series": ["Core-level shifts of Sr in monoclinic ZrO₂", "Core-level shifts of Ta in monoclinic ZrO₂", "Core-level shifts of the host's atoms around a guest on a site of Zr next to Ta on a site of Zr in monoclinic ZrO₂"], "method": "Every value is calculated by DFT, and not measured, in the plane-wave PAW program VASP 6.6.1. The cell has 144 sites, on a lattice from r²SCAN in our DFT code, with one mean-value k-point, a cutoff of 410 eV and the PAW files O, Sr_sv, Ta_pv and Zr_sv. The start is the lowest state of this charge in an earlier search of many sites, shapes and spins, in r²SCAN and HSE06. Its relaxation is in the meta-GGA r²SCAN, as a closed shell. That state's bonds, charges and core levels are used to choose at most three atoms, within 5.5 Å of the defect. On that structure, r²SCAN, the screened hybrid HSE06 and the GGA PBEsol give each one's binding energy as the difference of two total energies (ΔSCF), without and with a whole core hole. Its electron leaves the cell, the valence electrons relax, and the atoms and the other core electrons are held. The hole has no spin, and there is no spin–orbit coupling. Such an energy holds a constant of the PAW file, so only its shift is given, from a reference in the same supercell. Our own code aligns each cell with the perfect one by its far atoms' core levels, and takes out the potential of a charged defect's images, as Kumagai and Oba's point charges (Phys. Rev. B 89, 195205) in the crystal's calculated static permittivity. Bader charges are from critic2, with the smooth valence density summed in the whole density's basins, so they can differ from all-electron ones. The warm-ups start from neutral atoms' density, which in a charged cell draws a harmless warning from VASP's mixer (BRMIX).", "definitions": "A positive shift is to a higher binding energy. It's that between two peaks of one sample, with one Fermi level, in the limit of few defects. A defect that moves the Fermi level also moves all the peaks together, which isn't counted. A charged defect's own potential is counted, with no screening by free carriers or by a nearby defect of the other sign. The initial-state part is from the Kohn–Sham core level in the ground state, and the screening part is the rest, which is negative where the electrons screen the hole better than at the reference. The final state is the one that an SCF with a closed shell reached, and there are no satellites, widths or intensities. Few atoms lie beside a dilute defect, so a shift doesn't show that its peak could be seen. A small v is a vacancy.", "lab_check": "This method missed its lab check, whose mark was a mean miss of 25%. On 36 shifts of a host's atom with one or two known bonds changed, r²SCAN's mean miss was 0.63 eV, or 56% of the measured shifts' mean size (59% in HSE06 and 52% in PBEsol). Of the 34 that were measured at 0.3 eV or more, it gave 33 the right sign and 1 almost no shift, but it gave the smaller shift of Si–H in silicon the wrong sign. All are lines of O, C, Si, Ge or As, so no metal's line was checked, and none was measured at a lone defect in a bulk crystal. They are of the same bond at a surface, at an interface or in a film, where its strain, screening and charge differ. Our shift was too large in 13 of the 14 where our defect was charged (mostly O–H), and too small in 15 of the 22 where it was neutral. On 6 shifts between two forms of a guest, mostly in heavily doped or implanted samples, r²SCAN's mean miss was 2.55 eV (89%), with every sign right. Most of that miss is from two shifts in SiO₂ between forms of opposite charge, which it made about 2.5 times too large.", "known_error": "In our tests in r²SCAN, a cell about twice as large moved 35 shifts at 16 charged defects by a mean 0.02 eV (1.5% of their mean size) and at most 0.08, and 12 shifts at 6 neutral ones by a mean 0.04 eV (6%) and at most 0.15, at a deep defect in silicon. A cutoff of 600 eV with harder PAW files for the light elements moved 20 shifts by a mean 0.01 eV (0.7%). Like atoms' core levels in the perfect cells differ by up to 0.04 eV, and mostly by under 0.01, so a shift of under 0.1 eV means little. Searching 61 defects again, with three times the random moves, found a lower state at 7 of their 183 stable charges (4%).", "notes": ["In our test on one pair of gas molecules, the frozen core of this PAW file for Ta made the Ta 4f shift 16% larger than all-electron ΔSCF's in PySCF."], "lines": [{"line": "Sr 3d", "atom": "Sr1", "which": "the defect's own Sr", "neighbours_in_r²SCAN": "7 O at 2.29 to 2.47 Å", "Bader_charge_in_r²SCAN_e": 1.58, "against": "the line of Sr_Zr(-2) in the same crystal", "shift_eV": {"r²SCAN": 0.27, "HSE06": 0.29, "PBEsol": 0.27}, "agreement_between_methods": "The three methods agree on the sign. They span 0.02 eV, or 7% of their mean size.", "parts_in_r²SCAN_eV": {"initial_state": 0.27, "screening": 0.0}, "alignment_and_images_included_in_r²SCAN_eV": 0.09, "reference_sites_in_r²SCAN": [{"neighbours": "7 O at 2.28 to 2.47 Å", "Bader_charge_e": 1.58}]}, {"line": "Ta 4f", "atom": "Ta2", "which": "the defect's own Ta", "neighbours_in_r²SCAN": "7 O at 1.91 to 2.25 Å", "Bader_charge_in_r²SCAN_e": 2.91, "against": "the line of Ta_Zr(+1) in the same crystal", "shift_eV": {"r²SCAN": -0.53, "HSE06": -0.56, "PBEsol": -0.52}, "agreement_between_methods": "The three methods agree on the sign. They span 0.04 eV, or 7% of their mean size.", "parts_in_r²SCAN_eV": {"initial_state": -0.55, "screening": 0.02}, "alignment_and_images_included_in_r²SCAN_eV": -0.37, "reference_sites_in_r²SCAN": [{"neighbours": "7 O at 1.94 to 2.22 Å", "Bader_charge_e": 2.94}]}, {"line": "O 1s", "atom": "O4", "which": "the O whose bonds the defect changes most, or one of several such, which is on or near a site of its own, 2.0 Å from the nearest part of the defect", "neighbours_in_r²SCAN": "1 Ta at 1.95 Å, 1 Zr at 2.00 Å and 1 Sr at 2.29 Å", "Bader_charge_in_r²SCAN_e": -1.25, "against": "the line of O on the same kind of site in the perfect crystal", "shift_eV": {"r²SCAN": -0.17, "HSE06": -0.17, "PBEsol": -0.17}, "shift_from_the_mean_line_of_all_its_sites_eV": {"r²SCAN": -0.39, "HSE06": -0.42, "PBEsol": -0.39}, "agreement_between_methods": "The three methods agree on the sign. They span 0.00 eV, or 0% of their mean size.", "parts_in_r²SCAN_eV": {"initial_state": -0.22, "screening": 0.05}, "alignment_and_images_included_in_r²SCAN_eV": -0.28, "reference_sites_in_r²SCAN": [{"share": 0.5, "neighbours": "4 Zr at 2.15 to 2.27 Å", "Bader_charge_e": -1.36, "shift_from_the_mean_eV": 0.22}, {"is_this_atom's": true, "share": 0.5, "neighbours": "3 Zr at 2.05 to 2.16 Å", "Bader_charge_e": -1.3, "shift_from_the_mean_eV": -0.22}]}], "structure_in_r²SCAN": {"shape": "One Sr lies on a 7-fold site of Zr, with 7 O at 2.29 to 2.47 Å. One Ta lies on a 7-fold site of Zr, with 7 O at 1.91 to 2.25 Å. Those two atoms are 3.37 Å apart.", "largest_force_eV_per_Å": 0.03, "triplet_above_the_closed_shell_at_this_structure_and_k_point_eV": 4.16, "nearest_and_most_shifted_atoms": {"columns": "atom, x, y and z (Å from the defect's middle), Bader charge (e), and initial-state shift (eV; O 1s, Sr 3d, Ta 4f and Zr 3d) from its own site in the perfect crystal, or for one of the defect's own atoms from its reference", "rows": ["Sr1 1.226 -0.187 1.139 +1.58 +0.27", "Ta2 -1.226 0.187 -1.138 +2.91 -0.55", "O3 0.327 -0.916 -1.045 -1.23 -0.02", "O4 -0.758 0.842 0.642 -1.25 -0.22", "O5 -0.069 1.631 -1.799 -1.26 +0.28", "O6 -1.911 -1.277 -2.490 -1.33 +0.04", "O7 -2.329 1.177 -2.717 -1.34 +0.10", "O8 -2.941 1.247 -0.219 -1.34 -0.30", "O9 -2.306 -1.371 0.074 -1.35 -0.10", "O10 0.055 -2.029 1.847 -1.28 -0.77", "O11 2.057 1.370 2.668 -1.35 -0.56", "O12 2.484 1.417 -0.185 -1.34 -0.41", "O13 2.919 -1.489 -0.030 -1.36 -0.55", "O14 2.493 -1.421 2.863 -1.35 -0.59", "Zr15 -0.804 2.340 -3.746 +2.65 -0.07", "Zr16 3.527 2.352 1.528 +2.65 -0.20", "Zr17 0.808 -2.476 3.720 +2.65 -0.32", "Zr18 -1.663 -2.903 1.547 +2.63 -0.39", "O19 4.367 1.615 3.421 -1.29 -0.33"]}, "references": {"Sr_Zr(-2)": "One Sr lies on a 7-fold site of Zr, with 7 O at 2.28 to 2.47 Å.", "Ta_Zr(+1)": "One Ta lies on a 7-fold site of Zr, with 7 O at 1.94 to 2.22 Å."}, "primitive_cell_Å": ["5.1534 0.0000 -0.0098", "0.0000 5.2249 0.0000", "-0.8617 0.0000 5.2606"], "supercell_matrix": [[-1, -2, -1], [1, -2, 1], [-2, 1, 1]], "nearest_image_Å": 12.5}, "run_times": ["r²SCAN relaxation in VASP, with core levels and a triplet's single point, 3 runs (144 atoms): 1,235 to 2,155 s each on 16 vCPUs (AMD EPYC, Intel Xeon).", "r²SCAN relaxation of the perfect cell in VASP, with core levels and Bader charges (144 atoms): 405 s on 16 vCPUs (AMD EPYC).", "r²SCAN single point in VASP, and its Bader charges in critic2, 4 runs (144 atoms): 268 to 333 s each on 16 vCPUs (AMD EPYC).", "r²SCAN single points without a core hole and with each, in VASP, from a semilocal warm-up, 4 runs (144 atoms): 319 to 982 s each on 16 vCPUs (AMD EPYC, Intel Xeon).", "HSE06 single point without a core hole, in VASP, from a semilocal warm-up, 4 runs (144 atoms): 1,088 to 1,351 s each on 16 vCPUs (AMD EPYC).", "HSE06 single point with a core hole, in VASP, from a semilocal warm-up, 7 runs (144 atoms): 785 to 1,692 s each on 16 vCPUs (AMD EPYC, Intel Xeon).", "PBEsol single points without a core hole and with each, in VASP, from a semilocal warm-up, 4 runs (144 atoms): 239 to 556 s each on 16 vCPUs (AMD EPYC).", "PBEsol single point without a core hole, in VASP, from a semilocal warm-up (144 atoms): 140 s on 16 vCPUs (AMD EPYC)."]}